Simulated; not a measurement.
{"formula": "BaMg6Sn6", "space_group": "Immm", "property": "orbital make-up of the electronic states", "method": {"name": "r²SCAN, with Löwdin's projections of the states", "program": "our DFT code", "known_error": "In our tests on 61 crystals, our DFT code and VASP agreed within 0.05 eV on a centre and 1 point on a share nine times in ten, but another choice of orbitals often changes a share by 10 to 60% of itself, and typically moves a centre by 0.1 eV, or by 0.3 for an early metal's d and 0.7 for a metal's p."}, "notes": ["Our DFT code projects the states on free atoms' orbitals, made orthogonal by Löwdin's method, and our own script averages over energy, so counts and shares are approximate.", "A shell's centre is the mean energy of the middle 80% of its filled states, over all its element's atoms, and its marks are the means around their 10% and 90% points. Its count includes its share of the bonds, so a formally empty shell has one too.", "Energies are from the Fermi level, and states are counted down to −17 eV. A shell may have gaps between its marks, so its centre is a mean and needn't be a level. Weight in a distant band can pull a mark far out, and the centre too.", "Densities of states are of both spins, and are converged to about 5%, except beside narrow peaks and in dips. Those at the Fermi level are averaged over about 0.1 eV, so beside a steep edge they take in its tail.", "The rest of the states lies in shells that aren't named, such as most elements' outer s, or in no orbital, as between the atoms. Most metals' empty p shells aren't projected on, so their neighbours' counts and shares take in part of that weight.", "The empty d shell of Ba is projected on for the shares, and not for the counts.", "The d shell of Ba is wide enough to take in part of the neighbours' states, so its weight at the Fermi level can be too high.", "These states are calculated without spin–orbit coupling, which would split Ba 5p and Sn 5p.", "The remaining notes are on the crystal's structure and ground state.", "r²SCAN puts grey tin, the reference for Sn, about 0.1 eV per atom too far below white tin, the metal (against the real difference in Mehl et al., arXiv:2010.07168). So a metal's formation energy can be about 0.1 eV too high for each Sn atom, as our fit to measured intermetallics also finds, with a wide scatter. That changes its energy above the hull only where elemental Sn is a competing phase."], "values": {"filled_shells": {"Ba 5p": {"electrons_per_atom": 6.0, "centre_eV": -13.85, "lower_mark_eV": -13.9, "upper_mark_eV": -13.1}, "Sn 5s": {"electrons_per_atom": 1.8, "centre_eV": -7.29, "lower_mark_eV": -9.1, "upper_mark_eV": -3.1}, "Sn 5p": {"electrons_per_atom": 3.5, "centre_eV": -2.46, "lower_mark_eV": -5.5, "upper_mark_eV": -0.6}}, "states_at_the_fermi_level_per_eV_per_atom": 0.45, "mean_states_per_eV_per_atom_in_ranges_from_the_fermi_level": {"−1.5 to 0 eV": 0.39, "−0.3 to 0 eV": 0.4, "0 to 0.3 eV": 0.4, "0 to 1.5 eV": 0.43}, "shares_at_the_fermi_level_percent": {"Sn 5p": 70, "Ba 5d": 9, "Sn 5s": 5, "the rest": 16}, "states_at_the_fermi_level_per_eV_per_atom_of_its_element": {"Ba 5d": 0.51, "Sn 5s": 0.054, "Sn 5p": 0.69}}, "structure": {"cell": {"a": 6.268, "b": 9.557, "c": 11.165}, "sites": [["Ba", "2a", 0, 0, 0], ["Mg", "4h", 0, 0.2285, 0.5], ["Mg", "8k", 0.25, 0.25, 0.25], ["Sn", "4g", 0, 0.3501, 0], ["Sn", "4i", 0, 0, 0.3178], ["Sn", "4j", 0.5, 0, 0.1571]], "relaxed_in": "r²SCAN", "starting_structure": "a calculated one from the Alexandria database"}, "ground_state": {"method": "r²SCAN", "program": "our DFT code", "energy_above_hull_meV_per_atom": 138, "magnetic_order": "none"}, "notes_on_the_results": {"notes": ["Within 1.5 eV of the Fermi level the density of states, per eV and atom and averaged over about 0.1 eV, is highest (0.54) at +1.40 eV. Within 1.5 eV of the Fermi level it is lowest (0.31) at −0.55 eV."]}, "run_times": {"this_property": ["Our DFT code, r²SCAN single point with density of states, 2 runs (13 atoms, 7×7×7 k-mesh, 12×12×12 k-mesh for the density of states): 46 to 74 s each on 16 vCPUs.", "Of these, the runs added for the analysis of the shells (methods run: r²SCAN) used 12 vCPU-minutes.", "Of these, the runs added for the analysis of the Fermi level (methods run: r²SCAN) used 20 vCPU-minutes.", "A calculation may also rest on runs that weren't added for it."]}}